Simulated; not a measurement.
{"formula": "C12H13N3O2S", "space_group": "P-1", "property": "electric field gradients and quadrupole couplings", "method": {"name": "r²SCAN+rVV10", "program": "dft", "known_error": "In our tests on 74 crystals, 83 quadrupole couplings of various elements lay typically 10% from the measured ones, and within 25% four times in five, though small ones can be far off."}, "notes": ["The gradients are for atoms at rest. Vzz is the tensor's principal value of largest size. A coupling is the size of eQVzz/h, for the isotope's tabulated quadrupole moment Q (Stone, IAEA, INDC(NDS)-0833, 2021). A site's number counts its element's sites in the structure's order.", "Our tests had no ²H, and no ¹⁴N in a molecule. Where water or a CH₃, NH₃ or NH₄ group turns, a measured coupling is an average, and can be far smaller.", "The remaining notes are on the crystal's structure and ground state.", "In a crystal of molecules, the gap in r²SCAN+rVV10 was typically 35 to 45% narrower than by G₀W₀ in our tests."], "caution": "Some of these results are doubtful; see the notes after them.", "values": {"sites": {"C1": {"Vzz_1e21_V_per_m2": -2.92, "asymmetry": 0.08}, "C2": {"Vzz_1e21_V_per_m2": 1.91, "asymmetry": 0.43}, "C3": {"Vzz_1e21_V_per_m2": 2.38, "asymmetry": 0.27}, "C4": {"Vzz_1e21_V_per_m2": 3.0, "asymmetry": 0.29}, "C5": {"Vzz_1e21_V_per_m2": 3.14, "asymmetry": 0.07}, "C6": {"Vzz_1e21_V_per_m2": 0.66, "asymmetry": 0.51}, "C7": {"Vzz_1e21_V_per_m2": 2.49, "asymmetry": 0.24}, "C8": {"Vzz_1e21_V_per_m2": 2.75, "asymmetry": 0.96}, "C9": {"Vzz_1e21_V_per_m2": 3.24, "asymmetry": 0.53}, "C10": {"Vzz_1e21_V_per_m2": 3.2, "asymmetry": 0.6}, "C11": {"Vzz_1e21_V_per_m2": 1.8, "asymmetry": 0.56}, "C12": {"Vzz_1e21_V_per_m2": 1.33, "asymmetry": 0.97}, "H1": {"Vzz_1e21_V_per_m2": 2.87, "asymmetry": 0.07, "isotope": "2H", "quadrupole_coupling_size_MHz": 0.198, "highest_NQR_line_MHz": 0.153}, "H2": {"Vzz_1e21_V_per_m2": 2.88, "asymmetry": 0.07, "isotope": "2H", "quadrupole_coupling_size_MHz": 0.199, "highest_NQR_line_MHz": 0.152}, "H3": {"Vzz_1e21_V_per_m2": 2.45, "asymmetry": 0.18, "isotope": "2H", "quadrupole_coupling_size_MHz": 0.17, "highest_NQR_line_MHz": 0.135}, "H4": {"Vzz_1e21_V_per_m2": 2.79, "asymmetry": 0.04, "isotope": "2H", "quadrupole_coupling_size_MHz": 0.193, "highest_NQR_line_MHz": 0.146}, "H5": {"Vzz_1e21_V_per_m2": 3.24, "asymmetry": 0.19, "isotope": "2H", "quadrupole_coupling_size_MHz": 0.224, "highest_NQR_line_MHz": 0.179}, "H6": {"Vzz_1e21_V_per_m2": 2.88, "asymmetry": 0.06, "isotope": "2H", "quadrupole_coupling_size_MHz": 0.199, "highest_NQR_line_MHz": 0.152}, "H7": {"Vzz_1e21_V_per_m2": 3.31, "asymmetry": 0.15, "isotope": "2H", "quadrupole_coupling_size_MHz": 0.229, "highest_NQR_line_MHz": 0.18}, "H8": {"Vzz_1e21_V_per_m2": 2.78, "asymmetry": 0.08, "isotope": "2H", "quadrupole_coupling_size_MHz": 0.192, "highest_NQR_line_MHz": 0.148}, "H9": {"Vzz_1e21_V_per_m2": 2.77, "asymmetry": 0.05, "isotope": "2H", "quadrupole_coupling_size_MHz": 0.192, "highest_NQR_line_MHz": 0.146}, "H10": {"Vzz_1e21_V_per_m2": 2.81, "asymmetry": 0.07, "isotope": "2H", "quadrupole_coupling_size_MHz": 0.194, "highest_NQR_line_MHz": 0.149}, "H11": {"Vzz_1e21_V_per_m2": 2.77, "asymmetry": 0.02, "isotope": "2H", "quadrupole_coupling_size_MHz": 0.191, "highest_NQR_line_MHz": 0.145}, "H12": {"Vzz_1e21_V_per_m2": 2.92, "asymmetry": 0.07, "isotope": "2H", "quadrupole_coupling_size_MHz": 0.201, "highest_NQR_line_MHz": 0.155}, "H13": {"Vzz_1e21_V_per_m2": 2.92, "asymmetry": 0.08, "isotope": "2H", "quadrupole_coupling_size_MHz": 0.202, "highest_NQR_line_MHz": 0.156}, "O1": {"Vzz_1e21_V_per_m2": 11.9, "asymmetry": 0.18, "isotope": "17O", "quadrupole_coupling_size_MHz": 7.37, "highest_NQR_line_MHz": 2.2}, "O2": {"Vzz_1e21_V_per_m2": 12.0, "asymmetry": 0.21, "isotope": "17O", "quadrupole_coupling_size_MHz": 7.41, "highest_NQR_line_MHz": 2.21}, "N1": {"Vzz_1e21_V_per_m2": -8.35, "asymmetry": 0.36, "Vzz_axis": "at 88° to the line to its nearest atom, an H", "isotope": "14N", "quadrupole_coupling_size_MHz": 4.13, "highest_NQR_line_MHz": 3.47}, "N2": {"Vzz_1e21_V_per_m2": -8.27, "asymmetry": 0.52, "Vzz_axis": "at 75° to the line to its nearest atom, an H", "isotope": "14N", "quadrupole_coupling_size_MHz": 4.09, "highest_NQR_line_MHz": 3.59}, "N3": {"Vzz_1e21_V_per_m2": -7.64, "asymmetry": 0.05, "Vzz_axis": "at 59° to its shortest bond (to C)", "isotope": "14N", "quadrupole_coupling_size_MHz": 3.77, "highest_NQR_line_MHz": 2.88}, "S": {"Vzz_1e21_V_per_m2": 2.3, "asymmetry": 0.49, "isotope": "33S", "quadrupole_coupling_size_MHz": 3.86, "highest_NQR_line_MHz": 2.01}}}, "structure": {"cell": {"a": 6.563, "b": 8.307, "c": 11.289, "alpha": 97.73, "beta": 102.58, "gamma": 100.15}, "sites": [["C", "2i", 0.0242, 0.2836, 0.2194], ["C", "2i", 0.0174, 0.7027, 0.9051], ["C", "2i", 0.0706, 0.8597, 0.7453], ["C", "2i", 0.1512, 0.8313, 0.9955], ["C", "2i", 0.2045, 0.9881, 0.835], ["C", "2i", 0.2023, 0.8133, 0.1285], ["C", "2i", 0.2425, 0.975, 0.9588], ["C", "2i", 0.3477, 0.5015, 0.3099], ["C", "2i", 0.3379, 0.2768, 0.6055], ["C", "2i", 0.3408, 0.4639, 0.7727], ["C", "2i", 0.4583, 0.4492, 0.2229], ["C", "2i", 0.4578, 0.647, 0.3975], ["H", "2i", 0.0544, 0.4111, 0.0689], ["H", "2i", 0.0407, 0.8694, 0.6485], ["H", "2i", 0.0434, 0.7818, 0.373], ["H", "2i", 0.0614, 0.7523, 0.1547], ["H", "2i", 0.098, 0.4437, 0.388], ["H", "2i", 0.2769, 0.1, 0.8075], ["H", "2i", 0.2668, 0.9454, 0.3996], ["H", "2i", 0.2536, 0.1667, 0.5378], ["H", "2i", 0.2659, 0.9343, 0.1885], ["H", "2i", 0.2566, 0.5067, 0.8393], ["H", "2i", 0.3232, 0.7381, 0.1465], ["H", "2i", 0.3463, 0.0761, 0.0284], ["H", "2i", 0.3879, 0.3376, 0.1547], ["O", "2i", 0.1996, 0.6181, 0.5417], ["O", "2i", 0.4929, 0.1393, 0.404], ["N", "2i", 0.1512, 0.4179, 0.3108], ["N", "2i", 0.1849, 0.8525, 0.4324], ["N", "2i", 0.2355, 0.3285, 0.6881], ["S", "2i", 0.3379, 0.7457, 0.5039]], "relaxed_in": "r²SCAN+rVV10", "starting_structure": "a measured one from the Crystallography Open Database"}, "ground_state": {"method": "r²SCAN+rVV10", "program": "dft", "energy_above_hull_meV_per_atom": 214, "magnetic_order": "none"}, "notes_on_the_results": {"notes": ["By Löwdin's projections, N1's p orbital along the axis of Vzz holds 1.62 electrons, and the two across it 1.23 each on average; N2's p orbital along the axis of Vzz holds 1.77 electrons, and the two across it 1.31 each on average; N3's p orbital along the axis of Vzz holds 1.56 electrons, and the two across it 1.18 each on average. These counts move charge from anions to cations, so they compare only between sites with like neighbours, and to about 0.03 electron. In our tests such counts followed large changes of a gradient, but not always those of about 10%.", "Where the asymmetry is near 1, Vzz's sign and axis say little.", "The remaining notes are on the crystal's structure and ground state.", "Its volume ends 7% smaller than in the measured structure from which it began. The calculation leaves out thermal and zero-point expansion."]}, "run_times": {"this_property": ["r²SCAN+rVV10 single point with electric field gradients (62 atoms, 72 k-points): 35 s on 16 vCPUs (Intel Xeon).", "r²SCAN+rVV10 single point (62 atoms, 72 k-points): 42 s on 16 vCPUs (AMD EPYC).", "Together these used 21 vCPU-minutes."]}}